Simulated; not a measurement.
{"formula": "CoNiP", "space_group": "F-43m", "property": "magnetic ordering temperature, exchange couplings and magnons", "method": {"name": "r²SCAN linear response, with a classical Monte Carlo", "program": "The DFT code and UppASD 6.0.2"}, "notes": ["The spins are turned slightly, with all the electrons free to relax, and the energy is mapped on E = −Σ J e·e over pairs of unit vectors, so a positive J favours parallel spins.", "The model leaves out anisotropy, which can hold a collinear order against a small gain.", "The Curie–Weiss temperature is much rougher than an ordering temperature, and can have the wrong sign where couplings compete.", "A coupling's neighbours are the number of such pairs that an atom of its first site has, on average.", "The remaining notes are on the crystal's structure and ground state.", "r²SCAN can give a metal moments that are too large, or that the real one lacks, and can choose the wrong order."], "caution": "Some of these results are doubtful; see the notes after them.", "values": {"neel_temperature_K": null, "mean_field_temperature_K": null, "curie_weiss_temperature_K": -35, "model_keeps_the_order": false, "magnon_bandwidth_meV": null, "mean_spins_with_what_they_induce_μB": {"Co": 0.81}, "chief_couplings": [{"pair": "Co–Co", "distance_Å": 3.65, "neighbours": 12, "spins": "67% opposed", "J_meV": -7.9}, {"pair": "Co–Co", "distance_Å": 5.16, "neighbours": 4, "spins": "parallel", "J_meV": 9.9}, {"pair": "Co–Co", "distance_Å": 5.16, "neighbours": 2, "spins": "parallel", "J_meV": 6.3}, {"pair": "Co–Co", "distance_Å": 6.32, "neighbours": 16, "spins": "opposed", "J_meV": 0.6}, {"pair": "Co–Co", "distance_Å": 6.32, "neighbours": 8, "spins": "parallel", "J_meV": -0.2}, {"pair": "Co–Co", "distance_Å": 7.3, "neighbours": 12, "spins": "parallel", "J_meV": 0.7}, {"pair": "Co–Co", "distance_Å": 8.16, "neighbours": 16, "spins": "opposed", "J_meV": 0.41}, {"pair": "Co–Co", "distance_Å": 8.16, "neighbours": 8, "spins": "parallel", "J_meV": 0.04}, {"pair": "Co–Co", "distance_Å": 10.32, "neighbours": 4, "spins": "parallel", "J_meV": 1.6}, {"pair": "Co–Co", "distance_Å": 10.32, "neighbours": 2, "spins": "parallel", "J_meV": 0.9}]}, "structure": {"cell": {"a": 5.162}, "sites": [["Co", "4a", 0, 0, 0], ["Ni", "4b", 0.5, 0.5, 0.5], ["P", "4c", 0.25, 0.25, 0.25]], "relaxed_in": "r²SCAN", "starting_structure": "a calculated one from the Alexandria database"}, "ground_state": {"method": "r²SCAN", "program": "dft", "energy_above_hull_meV_per_atom": 0, "magnetic_order": "antiferromagnetic"}, "notes_on_the_results": {"notes": ["The state that began with all its spins parallel has lost its moments, and lies 20 meV per spin above this order in r²SCAN, which is far less than parallel spins do in the model. So its spins don't follow the model, and none of these values can be relied on.", "In this calculation it is a metal.", "All of one atom's couplings add up to: Co +85.5 meV. In such a sum each counts as positive where it favours this order. The model fades them out between 12 and 24 Å, and each sum is of the faded ones, though the chief couplings are given whole. Pairs that the crystal's symmetry relates have different couplings in this order, which no Heisenberg model on a rigid lattice would give. One cause may be that the order strains the cell, so that the pairs' lengths differ from those listed by up to 0.02 Å. The couplings are therefore averaged, and then add up to: Co +103 meV. In the model, parallel spins lie 56 meV per spin above this order, with the structure held.", "In the model this order is stable against every small turn, so no spiral, canting or other order lies lower. That is for the averaged couplings. With those that were calculated, a small turn lowers this order's energy markedly, so a canted state or another order may lie lower.", "In a classical Monte Carlo (UppASD) it orders at 318 K, against 399 K in mean field. Moments this small change their size as they turn, which the model leaves out, so the temperatures may be wrong by a factor of two or more. Couplings that oppose this order cancel 31% of those that favour it. The Monte Carlo's figure is sensitive to errors in that share.", "Magnons, by UppASD's linear spin-wave theory without anisotropy: their band is 363 meV wide, and long waves travel at 120 km/s. The higher magnons would be broadened by the electrons' spin flips. The model holds these small moments at a fixed size, so its magnons may be far off.", "Since the couplings that were calculated leave this order far from stable, neither its ordering temperatures nor its magnons count as values.", "The response is on a k-mesh of 1,372 points, with a smearing of 0.1 eV.", "A metal's distant couplings converge slowly. In our test on 142 metals of up to 16 atoms, by the force theorem, a k-mesh 1.5 times as fine, with the couplings faded out by 36 Å, changed the mean-field temperature by a median 1%. It changed those stiffnesses and magnon speeds that we would give as values by a median 3%, and one in ten by over 14%, and it reversed the order's stability against small turns in 9 of the metals."]}, "run_times": {"this_property": ["r²SCAN single point (6 atoms, 216 k-points, spin-polarised, light settings): 10 s on 4 vCPUs (Intel Xeon).", "r²SCAN single point with exchange couplings (6 atoms, 1,372 k-points, spin-polarised): 7.1 min on 4 vCPUs (Intel Xeon).", "UppASD, classical Heisenberg Monte Carlo temperature scan with the model's ground state and spin waves (2 spins and 1,720 couplings per cell, supercells of some thousands of spins): 5.7 min on 4 vCPUs (AMD EPYC).", "Together these used 52 vCPU-minutes."]}}